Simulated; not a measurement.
{"formula": "TlDySe2", "space_group": "R-3m", "property": "Seebeck coefficient against doping and temperature", "of": {"carriers": "holes"}, "method": {"name": "Boltzmann equation at a constant relaxation time, on r²SCAN's bands with spin–orbit coupling and without rVV10", "program": "VASP 6.6.1 and BoltzTraP2 26.3.1", "known_error": "In our only tests with gaps over 1 eV in r²SCAN, on three oxides and TiCoSb, whose gaps reach 2.2 eV, it fell short of all 14 measured coefficients, typically by a third."}, "notes": ["The bands are VASP's, with its own PAW files, since our DFT code can't give spin–orbit coupling with the PAW files that we made to hold 4f in the core. So their gap without the coupling can differ from the ground state's.", "BoltzTraP2 interpolated the bands from 354 k-points that symmetry leaves distinct, and misses further points near the edges by about 1 meV.", "Each mass is that of one parabolic band with as many holes and the same conductivity or Seebeck coefficient.", "The values without an axis are for grains of all orientations side by side.", "While one sign of carrier conducts, the coefficient depends on how the relaxation time changes with energy, and not on its length. The second set of values has scattering in proportion to the density of states, which in doped crystals missed measurements by more, nearly always falling short, and sometimes had the wrong sign.", "The highest power factor is sought among the dopings of 10¹⁷ to 10²¹ per cm³ that give the coefficient the carriers' own sign, and leave the Fermi level within 0.5 eV of the gap.", "Doping only moves the Fermi level in the static crystal's bands, which is crude at 10²¹ per cm³. Phonon drag and polarons are left out, and whether the crystal can be so doped or so heated isn't calculated.", "The remaining notes are on the crystal's structure and ground state.", "Dy is calculated as trivalent, with its 4f electrons held in the core, so their moment and levels are left out. Its PAW file is pslibrary's, regenerated with an added f projector that was set by agreement with VASP.", "The gap in r²SCAN+rVV10 is typically 20 to 30% too narrow, by our tests.", "The ground state's values with spin–orbit coupling are our DFT code's without it, plus the changes that VASP finds in r²SCAN, since our DFT code can't add it with our PAW files that hold 4f electrons in the core."], "caution": "Some of these results are doubtful; see the notes after them.", "values": {"net_doping_per_cm3": [1e+18, 1e+19, 1e+20, 1e+21], "seebeck_coefficient_microvolt_per_K": {"300 K": [336, 154, 45, null], "600 K": [429, 238, 89, null], "900 K": [488, 293, 127, null]}, "seebeck_coefficient_with_scattering_by_density_of_states_microvolt_per_K": {"300 K": [283, 111, 20, null], "600 K": [372, 183, 44, null], "900 K": [425, 231, 70, null]}, "seebeck_coefficient_by_axis_microvolt_per_K": {"a": {"300 K": [337, 156, 48, null], "600 K": [433, 242, 93, null], "900 K": [494, 300, 134, null]}, "c": {"300 K": [334, 153, 43, null], "600 K": [426, 235, 84, null], "900 K": [482, 288, 120, null]}}, "conductivity_over_relaxation_time_1e18_per_ohm_m_s": {"300 K": [0.1, 0.98, 8.1, null], "600 K": [0.093, 0.91, 7.9, null], "900 K": [0.086, 0.85, 7.5, null]}, "conductivity_over_relaxation_time_by_axis_1e18_per_ohm_m_s": {"a": {"300 K": [0.067, 0.65, 5.6, null], "600 K": [0.062, 0.61, 5.5, null], "900 K": [0.059, 0.58, 5.4, null]}, "c": {"300 K": [0.17, 1.7, 13, null], "600 K": [0.16, 1.5, 13, null], "900 K": [0.14, 1.4, 12, null]}}, "undoped_seebeck_coefficient_microvolt_per_K": {"900 K": 381}, "undoped_seebeck_coefficient_with_scattering_by_density_of_states_microvolt_per_K": {"900 K": 757}, "undoped_seebeck_coefficient_by_axis_microvolt_per_K": {"a": {"900 K": 164}, "c": {"900 K": 627}}, "undoped_conductivity_over_relaxation_time_1e18_per_ohm_m_s": {"900 K": 0.002}, "undoped_conductivity_over_relaxation_time_by_axis_1e18_per_ohm_m_s": {"a": {"900 K": 0.0016}, "c": {"900 K": 0.0028}}, "undoped_carriers_of_each_sign_per_cm3": {"900 K": 1.8e+16}, "fermi_level_below_the_valence_band_top_eV": {"300 K": [-0.03, 0.04, 0.23, null], "600 K": [-0.13, 0.0, 0.22, null], "900 K": [-0.25, -0.06, 0.2, null]}, "conductivity_mass_in_electron_masses": {"300 K": [0.28, 0.29, 0.35, null], "600 K": [0.3, 0.31, 0.36, null], "900 K": [0.33, 0.33, 0.37, null]}, "seebeck_mass_in_electron_masses": {"300 K": [0.29, 0.3, 0.33, null], "600 K": [0.3, 0.31, 0.34, null], "900 K": [0.32, 0.32, 0.35, null]}, "highest_power_factor_over_relaxation_time_1e10_W_per_m_K2_s": {"300 K": 2.4, "600 K": 6.6, "900 K": 12}, "doping_at_that_power_factor_per_cm3": {"300 K": 1e+19, "600 K": 4e+19, "900 K": 1e+20}, "seebeck_coefficient_at_that_power_factor_microvolt_per_K": {"300 K": 136, "600 K": 134, "900 K": 129}, "gap_of_these_bands_eV": 1.4}, "structure": {"cell": {"a": 4.127, "c": 23.085}, "sites": [["Tl", "3a", 0, 0, 0], ["Dy", "3b", 0, 0, 0.5], ["Se", "6c", 0, 0, 0.2353]], "relaxed_in": "r²SCAN+rVV10", "starting_structure": "a calculated one from the Materials Project"}, "ground_state": {"method": "r²SCAN+rVV10", "program": "our DFT code", "energy_above_hull_meV_per_atom": 0, "magnetic_order_without_4f_moments": "none"}, "notes_on_the_results": {"notes": ["The bands have a gap of 1.40 eV, against a gap of 1.49 eV without spin–orbit coupling. The 4f electrons of Dy are held in the core. That leaves out their moments, which would scatter the carriers, and their levels, which may lie in the gap and trap them.", "Within 0.3 eV of their top, the valence bands have maxima at the zone-boundary point k = (0, 0, 1.5) (one valley). Here k is in the reciprocal axes of the conventional cell. Valleys with a barrier of under 15 meV between them count as one.", "The undoped values hang on the gap, and the coefficient above all on the assumption that electrons and holes have the same relaxation time. At 900 K they hold only for a perfect crystal, since a real one's defects can outnumber so few carriers. At 900 K the coefficient can be tens of μV/K off, since the sums count no state over 18 kT from the Fermi level. At 300 and 600 K the gap is too wide for the sums to give them.", "A null Seebeck coefficient at one doping is where the Fermi level would lie over 0.5 eV beyond the gap, which wasn't calculated."]}, "run_times": {"this_property": ["VASP, r²SCAN single point, 2 runs (4 atoms): 14 s (49 k-points, light settings) and 39 s (196 k-points) on 4 vCPUs (AMD EPYC).", "VASP, r²SCAN single point with band energies (4 atoms, 100 k-points, bands at 106 k-points): 98 s on 4 vCPUs (AMD EPYC).", "VASP, r²SCAN+SOC single point with band energies, 3 runs (4 atoms, 100 k-points): from 3.3 min (bands at 48 k-points) to 8.8 min (bands at 181 k-points) on 16 vCPUs, summing to 19 min.", "BoltzTraP2, band interpolation and Boltzmann transport (4 atoms, 5 bands, 354 irreducible k-points): 5 s on 4 vCPUs (Intel Xeon).", "BoltzTraP2, band interpolation and search for valleys (4 atoms, 5 bands, 354 irreducible k-points): 4 s on 4 vCPUs (Intel Xeon).", "Together these used 5.4 vCPU-hours."]}}